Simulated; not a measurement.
{"formula": "Li2PaTaO6", "space_group": "P2_1/c", "property": "refractive index and optical absorption", "method": {"name": "r²SCAN by independent particles, moved to HSE06's gap, without excitons, local fields, phonons or spin–orbit coupling", "program": "dft", "known_error": "In our tests on 54 crystals with direct gaps over 1.2 eV, it missed the refractive index measured below the gap by 3% on average, while Abbe numbers were about a quarter too high, and absorption near the edge was often only half the measured."}, "notes": ["If p, d or f levels of Pa form a band edge, spin–orbit coupling mixes them, which can brighten a weak or forbidden transition, though not one that parity forbids, and can shrink the spread between polarisations. r²SCAN misplaces the f levels of Pa, so the transitions from or to them are unreliable.", "The onsets share the error of HSE06's gap. In our three tests on gaps that end in an empty f level, HSE06 without spin–orbit coupling lay 0 to 1.1 eV above the measured optical gap.", "Coordinates of k are in the reciprocal axes of the conventional cell.", "The remaining notes are on the crystal's structure and ground state.", "Few compounds of Pa have been made, so a missing competing phase is likelier than usual.", "Where empty 5f levels set the gap, that in r²SCAN can be far narrower than a hybrid functional's, and we haven't tested it against measurement.", "With spin–orbit coupling a gap in r²SCAN is usually too narrow, so it needn't be nearer the real one than the gap without."], "caution": "Some of these results are doubtful; see the notes after them.", "structure": {"cell": {"a": 5.323, "b": 5.684, "c": 9.492, "beta": 124.06}, "sites": [["Li", "4e", 0.2436, 0.0276, 0.7462], ["Pa", "2a", 0, 0, 0], ["Ta", "2d", 0.5, 0, 0.5], ["O", "4e", 0.1337, 0.536, 0.7632], ["O", "4e", 0.2549, 0.1756, 0.564], ["O", "4e", 0.401, 0.699, 0.5655]], "relaxed_in": "r²SCAN", "starting_structure": "a calculated one from the Alexandria database"}, "values": {"refractive_index_at_long_wavelengths": 2.04, "electronic_permittivity": 4.17, "refractive_index_at_589_nm": 2.09, "refractive_index_at_589_nm_by_polarisation": {"at 6° from a": 2.08, "nearly perpendicular to the ab plane": 2.09, "along b": 2.11}, "birefringence_at_long_wavelengths": 0.027, "birefringence_at_589_nm": 0.03, "abbe_number": 32, "onset_of_direct_absorption_at_1_per_μm_eV": 5.15, "onset_above_band_gap_eV": 0.27, "onset_of_direct_absorption_at_10_per_μm_eV": 5.55, "direct_absorption_at_589_nm_per_μm": 0, "efficiency_of_an_ideal_solar_cell_0.5_μm_thick_by_direct_absorption_percent": 0.0}, "ground_state": {"method": "r²SCAN", "program": "dft", "energy_above_hull_meV_per_atom": 66, "magnetic_order": "none"}, "notes_on_the_results": {"notes": ["Every transition is moved up by 1.31 eV, which makes the least direct gap 4.89 eV, as in HSE06. That is also its band gap.", "The transition across r²SCAN's least direct gap, at the zone-boundary point k = (0.5, 0, 0), is forbidden or nearly so: its Kane energy 2|p|²/m is under 0.01 eV. The first transition at that point whose mean Kane energy is 1 eV or more lies 0.66 eV higher.", "Some polarisation reaches 1 per μm at 5.12 eV, and at 5.28 eV all of them do, a spread of 0.16 eV. The first polarisation lies along b and the last at 51° from c, 90° apart. In between, the strongest absorption falls back to 1.7 per μm, at 5.24 eV.", "Up to 12 eV, the mean ε₂, smoothed by 0.1 eV, has peaks of 7.0 at 7.1 eV and 3.9 at 10.5 eV.", "Spin–orbit coupling, which is left out, narrows the least direct gap by 0.15 eV, and may move the onsets by as much."]}, "run_times": {"this_property": ["HSE06 single point with band energies (20 atoms, 24 k-points, bands at 4 k-points): 48 s on 16 vCPUs (Intel Xeon).", "r²SCAN single point with independent-particle optics (20 atoms, 72 k-points, 36-point k-mesh for the optics, 157 bands, k·p interpolation between the k-points): 2.0 min on 4 vCPUs (Intel Xeon).", "r²SCAN single point with independent-particle optics (20 atoms, 72 k-points, 1 k-point for the optics, 67 empty bands): 42 s on 4 vCPUs (Intel Xeon).", "Together these used 24 vCPU-minutes."]}}